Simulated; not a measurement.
{"formula": "TeSe5", "space_group": "C2", "property": "point defect", "of": {"defect": "Te vacancy"}, "method": {"name": "r²SCAN+rVV10 supercell at one k-point, searched from several starting structures in PBEsol, corrected for its size, and set against HSE06's band edges", "program": "VASP 6.6.1, with our DFT code for the band edges and the permittivity, and pydefect 0.10.1 for the correction", "known_error": "Seven anion vacancies' levels were 0.6 eV from measured ones on average; formation energies were 0.5 eV off for Schottky and Frenkel pairs, nearly all in halides, and a like calculation of neutral oxygen vacancies was 0.8 eV off."}, "notes": ["Charges from +2 to −2 were calculated, in a supercell of 48 atoms whose images lie 11.4 Å apart. There, at one mean-value k-point, away from Γ, VASP relaxed 18 defect structures with PBEsol, and then, with r²SCAN+rVV10, the best at each charge that the defect held. A relaxation stops, often at its first step in the second functional, once it is predicted to gain under 4 meV more in the first or 8 meV in the second, and that gain is counted. One that runs out of steps may have up to 50 meV left. The size correction (after Kumagai and Oba) uses a static permittivity of 12.1 to 19.0 by axis.", "The remaining notes are on the crystal's structure and ground state.", "Without spin–orbit coupling, a narrow gap in r²SCAN+rVV10 of a compound of Sb, Te, Hg or Tl can be too wide as well as too narrow."], "caution": "Some of these results are doubtful; see the notes after them.", "structure": {"cell": {"a": 7.542, "b": 4.278, "c": 10.382, "beta": 90.66}, "sites": [["Te", "2a", 0, 0, 0], ["Se", "2b", 0, 0.9516, 0.5], ["Se", "4c", 0.1146, 0.6126, 0.3391], ["Se", "4c", 0.1149, 0.6164, 0.824]], "relaxed_in": "r²SCAN+rVV10", "starting_structure": "a calculated one, made by putting other elements into a structure from the Materials Project or the Crystallography Open Database and relaxing it with the learned potential PET-OMat"}, "values": {"host_band_gap_eV": 1.38, "stable_charges": [2, 1, -1, -2], "further_charges_may_be_stable": true, "transition_levels": [{"charges": "+2/+1", "above_valence_band_eV": 0.0, "below_conduction_band_eV": 1.38}, {"charges": "+1/-1", "above_valence_band_eV": 0.26, "below_conduction_band_eV": 1.12}, {"charges": "-1/-2", "above_valence_band_eV": 0.67, "below_conduction_band_eV": 0.71}], "formation_energy_with_fermi_level_at_valence_band_top_eV": {"+2": 1.15, "+1": 1.15, "0": 1.46, "-1": 1.66, "-2": 2.33}, "formation_energy_with_fermi_level_in_mid_gap_eV": 0.95, "growth_for_these_energies": {"favours_the_defect": "most", "chemical_potentials_from_elements_at_0_K_eV": {"Te": -0.04}, "in_equilibrium_with": ["elemental Se", "solid TeSe₂ from the Materials Project"]}, "unpaired_electrons": {"+2": 0, "+1": 1, "-1": 1, "-2": 0}, "capture_of_a_carrier": {"charge_before": -1, "captures": "electron", "zero_phonon_line_eV": 0.71, "relaxation_energy_eV": 0.2, "mean_phonon_energy_meV": 10, "huang_rhys_factor": 20.5, "classical_barrier_to_nonradiative_capture_eV": 0.33, "emission_peak_if_radiative_eV": 0.51, "emission_width_at_300_K_eV": 0.24}}, "ground_state": {"method": "r²SCAN+rVV10", "program": "our DFT code", "energy_above_hull_meV_per_atom": 1, "magnetic_order": "none"}, "notes_on_the_results": {"notes": ["From another starting structure this defect rearranged the whole cell, so a lower form exists, its energies are upper limits, and its levels may be wrong.", "Aligned by the mean electrostatic potential, HSE06's valence-band top lies 0.20 eV below r²SCAN+rVV10's, and its conduction-band bottom 0.27 eV above r²SCAN+rVV10's, whose gap is 0.90 eV with the supercell's settings. These values leave out spin–orbit coupling, which narrows the ground state's gap by 0.03 eV. Unless it is said below, a deep level stays put while those edges move, so its depth changes by that edge's shift.", "The level (+1/−1) takes more than one electron at once, but there the charge 0 lies 0.05 eV higher, so near that a negative U isn't shown.", "At a charge of −1, with one unpaired electron and 53% of the atoms' spin on two Se, its 2 nearest Se (at first 2.61 Å away) move about 0.25 Å inwards. At a charge of +1, with one unpaired electron and 67% of the atoms' spin on two Se, its 2 nearest Se (at first 2.61 Å away) move by up to 0.9 Å outwards and 0.1 Å inwards, and two Se have formed a bond of 2.40 Å. At a charge of +2, one Se atom nearby moves 1.0 Å away from the site, and then has 2 Se at 2.36 to 2.42 Å, while 3 other Se atoms move 0.6 to 0.7 Å, and 4 atoms have between them formed 2 Se–Se bonds of 2.42 to 2.53 Å. At a charge of −2, its 2 nearest Se (at first 2.61 Å away) move about 0.6 Å inwards.", "These energies put the crystal 1 meV per atom above its competing phases of other formulas, which is within the functional's error, so it is taken as level with them, which narrows the chemical potentials' range or fixes them.", "At a charge of −1 the defect can capture an electron from the conduction-band bottom, which frees 0.71 eV. The atoms then move, by 6.6 amu^½ Å in mass-weighted distance, and give 0.20 eV to phonons, so the emission peaks at 0.51 eV. Of that relaxation, 0.05 eV is the correction for the cell's size, mostly for the ions' polarisation beyond it. The motion and its forces are only those within the cell. By the forces that set off that motion, the phonons' mean energy is 10 meV, and so the Huang–Rhys factor is 20. That makes the band 0.10 eV wide at half its height in the cold, and 0.24 eV at 300 K. The two states' parabolas cross 0.33 eV up, which is the classical barrier to capture without light. Any error in HSE06's gap passes into these energies. Stiff modes rule the phonons' mean energy, so the Huang–Rhys factor is a lower bound. In our tests in GaN, this method's emission peaks were 0.15 to 0.9 eV too low.", "At a charge of +2 at least one starting structure didn't settle, or rearranged the whole cell, and is left out. That near the valence-band top, and at so high a charge, (+2/+1) may not lie in the gap at all, given the error of the correction for the cell's size.", "With the Fermi level less than 0.21 eV below the conduction-band bottom its energy is below zero, so it would form until it had pushed the Fermi level back.", "The level (+2/+1) lies inside r²SCAN's own valence band, and would leave the gap if it moved with that edge to HSE06's. Only the nearest neighbours are listed, so longer bonds may be left out.", "The remark that a lower form exists rests on runs at a charge of −4 and −6, beyond the charges that were calculated here. So a further charge may be stable, but that doesn't show a lower form at any of these.", "The remaining notes are on the crystal's structure and ground state.", "The crystal's relaxation began in space group P1 with 6 atoms in the primitive cell, and ended within 0.03 Å of the higher symmetry of space group C2."]}, "run_times": {"this_property": ["Our DFT code, r²SCAN single point, 2 runs (6 atoms): 14 s (60 k-points) and 28 s (252 k-points) on 4 vCPUs (Intel Xeon).", "Our DFT code, r²SCAN single point with band energies, 5 runs (6 atoms): from 8 s (60 k-points, bands at 15 k-points) to 53 s (60 k-points, bands at 166 k-points) on 4 vCPUs, summing to 2.1 min.", "Our DFT code, HSE06 single point with band energies (6 atoms, 96 k-points, bands at 7 k-points): 2.3 min on 16 vCPUs (Intel Xeon).", "Our DFT code, r²SCAN DFPT Γ-point phonons, permittivity and Born charges with their ground state (6 atoms, 168 k-points, 1,014-point k-mesh for the density and further k-points of its own for the field's response): 5.0 min on 16 vCPUs (Intel Xeon).", "pydefect, finite-size charge corrections, 18 runs: 2 to 3 s each on 4 vCPUs, summing to 40 s.", "Its runs, timed or not, include those on the perfect crystal, and any on an element, but not those behind its hull of competing phases."]}}